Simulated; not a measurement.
{"title": "Infrared bands before and after a step. First ligand exchange, on α-cristobalite SiO₂(101) with 4.9 single silanols per nm²: Hf(OMe)₄ monomer binds at O–H and loses OMe as MeOH", "sort": "first ligand exchange", "process": "Steps of this sort occur in a precursor's half-cycle of atomic layer deposition. These molecules and this surface are one of many combinations that were calculated for comparison, and need not be a working process.", "equation": "O–H* + Hf(OMe)₄ → O–Hf(OMe)₃* + MeOH", "notation": "A star marks what is bound to the surface. OMe is methoxo. Hf(OMe)₄ arrives as a monomer.", "surface": "α-cristobalite SiO₂(101) with 4.9 single silanols per nm²", "molecules": ["Hf(OMe)₄, tetramethoxohafnium", "MeOH, methanol"], "series": [{"series": "on several surfaces: Hf(OMe)₄ monomer binds at X–H and loses OMe as MeOH", "what_changes": "the surface", "here": "α-cristobalite SiO₂(101) with 4.9 single silanols per nm²"}, {"series": "on α-cristobalite SiO₂(101) with 4.9 single silanols per nm²: M(OMe)₄ binds at O–H and loses OMe as MeOH", "what_changes": "the central atom M", "here": "Hf (monomer)"}, {"series": "on α-cristobalite SiO₂(101) with 4.9 single silanols per nm²: HfL₄ binds at O–H and loses L as HL", "what_changes": "the ligand L", "here": "OMe (monomer)"}, {"series": "on α-cristobalite SiO₂(101) with 4.9 single silanols per nm²: a precursor of Hf binds at O–H and loses OMe as MeOH", "what_changes": "the rest of the precursor", "here": "Hf(OMe)₄ monomer"}], "method": {"structures": "The slab was cut from the bulk crystal, with two sheets of tetrahedra. Its lowest layers are held at the bulk's places, and their cut bonds are capped with H. Its top was annealed with the learned potential PET-MAD-S 1.6, and r²SCAN+rVV10 then chose among several forms. The cell has r²SCAN+rVV10's own lattice constants. A learned potential (or in a few steps a rule) proposed the step's product, and r²SCAN+rVV10 in our DFT code relaxed it and the surface before the step. Lower forms may exist. The periodic cell is 12.86 by 12.86 Å at 99°, with about 10 Å of vacuum along z. For this record each method relaxed all but the 40 held atoms again, in that same cell, by our quasi-Newton optimiser on VASP's forces, to 0.015 eV/Å unless a doubt says otherwise.", "dft": "Plane-wave PAW DFT in VASP 6.6.1, with a cutoff of 520 eV, the Γ point alone, Gaussian smearing of 0.01 eV, a dipole correction, and no spin unless a note says so. A value is r²SCAN+rVV10's unless it names another method.", "vibrations": "Each method's force constants are from central differences of its forces, at ±0.03 Å, or ±0.015 Å for an H on C, N, O, F or another H. Only the atoms whose positions are listed move: the added and the reacting groups, some other groups whose bond to H the step stretches, shortens or turns, and some of the atoms that hold them. The others are held in place, and atoms that a translation of the slab relates share their constants.", "bands": "A band gathers nearby modes with one assignment, and gives their summed intensity and their mean wavenumber, weighted by the intensities of r²SCAN+rVV10's modes. Another method's modes, and those with every moving H replaced by D, are matched by overlap, and left out where that is poor. Modes under 300 cm⁻¹ aren't given, nor the slab's own, nor most that are dark because like groups move out of phase. A band's coupling is the kinetic energy that the held neighbours would have as free masses, as a share of its own. It's stated from 4%, where the band is less sure, and the band is left out from 8%, or from 30% for a ligand's own motion. Some that are given still lie among the slab's own phonons, and would mix with them.", "assignments": "Our code makes the assignments, by each bond's share of the potential energy and the bends' kinetic energies. Shares are rough for bends, and for bonds in a ring or a bridge, so a name with a share under half is unsure too. “On” lists a group's bonded neighbours, and a dash says nothing of a bond's order. Symmetric and antisymmetric compare a bridge's bonds to like atoms, and otherwise the like bonds of the atom that is named first. A skeletal bend changes the directions of the named atom's bonds to heavy atoms. Its share is scaled down above 1100 cm⁻¹, where such motion is mostly recoil. A group is called hydrogen-bonded if its H points towards a C, N, O or F within 2.2 Å, and weakly so within 2.6 Å. Those limits are 2.3 and 2.9 Å for a heavier chalcogen or halogen, and 1.8 and 2.05 Å for a hydride. A force constant is the Cartesian one between the bond's two atoms, along the bond, and not a valence one.", "intensities": "An intensity is the usual double-harmonic one, per mole of cells, for only the named directions of the field. The normal one is from the slope of the whole cell's dipole, so it includes the slab's screening, and is that for a field in the vacuum. That slope is found from the forces in fields of ±0.1 V/Å in PBEsol, and otherwise from the displacements. The in-plane one sums both directions, from PBEsol's Born charges by perturbation theory, with no dipole correction. These are rough on so few k-points, and what their sum misses zero by is taken off the slab's own heavy atoms. ", "anharmonicity": "“With anharmonicity” is an estimate for stretches of H, which takes each bond as a Morse oscillator whose exponent is from DFT's forces at ±0.06 Å, with one exponent for all of a carbon's H. It's rough for hydrogen-bonded groups."}, "known_errors": ["Against 27 measured bands of groups on oxides and nitrides, mostly as powders or films, r²SCAN+rVV10's wavenumbers (with anharmonicity for stretches of H, and otherwise harmonic) are a median 1.5% off, or 27 cm⁻¹, with 11 too high. 25 are within 6%, and the worst is 9% off. Of 24 differences of 20 cm⁻¹ or more between like bands, 19 have the right sign, and their median error is 60%. 2 more measured bands couldn't be matched with a calculated one. 1 hadn't finished, and couldn't turn the verdict. That missed our marks, which were a median of 2.5%, nine in ten within 6%, four signs in five, and differences to 50%.", "Intensities weren't checked on surfaces. In 21 measured bands of 8 small gases, r²SCAN+rVV10's are a median 18% off, and lie between 0.7 and 1.6 times the measured ones, which are themselves unsure by 10 to 20%.", "The former's intensities of over 10 km/mol changed by a median of under 1% (at most 87%).", "The former's intensities of over 10 km/mol changed by a median 3% (at most 25%).", "Wavenumbers are unscaled, and are for this one structure at rest, with its periodic images moving in phase. Overtones, Fermi resonances, line widths, temperature, other conformers and sites, and coupling to groups that are held are all left out."], "before_the_step": {"moving_atoms": "Si₆H₆O₆", "modes_given": "18 of 54", "bands": [{"assignment": "O–H stretch of weakly hydrogen-bonded OH on Si", "at": "O105 O106 O107", "modes": 3, "harmonic_per_cm": {"r²SCAN+rVV10": 3773, "rev-vdW-DF2": 3622, "PBEsol": 3588}, "with_anharmonicity_per_cm": 3582, "harmonic_with_D_per_cm": 2747, "bond_Å": {"r²SCAN+rVV10": 0.964, "rev-vdW-DF2": 0.976, "PBEsol": 0.979}, "force_constant_eV_per_Å2": 48.9, "hydrogen_bond": "2.55 Å from H to O"}, {"assignment": "O–H stretch of weakly hydrogen-bonded OH on Si", "at": "O97 O98 O99", "modes": 3, "harmonic_per_cm": {"r²SCAN+rVV10": 3696, "rev-vdW-DF2": 3538, "PBEsol": 3490}, "with_anharmonicity_per_cm": 3498, "harmonic_with_D_per_cm": 2692, "bond_Å": {"r²SCAN+rVV10": 0.968, "rev-vdW-DF2": 0.981, "PBEsol": 0.985}, "force_constant_eV_per_Å2": 47.1, "hydrogen_bond": "2.30 Å from H to O"}, {"assignment": "bend of OH on Si", "at": "O97 O98 O99", "share_percent": 60, "mixed_with": "Si–O stretch of OH on Si (21%); motion of the slab's own bonds (17%)", "modes": 3, "harmonic_per_cm": {"r²SCAN+rVV10": 982, "rev-vdW-DF2": 977, "PBEsol": 992}, "range_per_cm": [978, 983]}, {"assignment": "Si–O stretch of OH on Si", "at": "O97 O98 O99 O105 O106 O107", "share_percent": 54, "mixed_with": "bend of OH on Si (26%); motion of the slab's own bonds (19%)", "modes": 9, "harmonic_per_cm": {"r²SCAN+rVV10": 920, "rev-vdW-DF2": 900, "PBEsol": 911}, "range_per_cm": [889, 957], "by_field_per_cm": {"normal": 931, "in_plane": 912}, "harmonic_with_D_per_cm": 866, "bond_Å": {"r²SCAN+rVV10": 1.63, "rev-vdW-DF2": 1.645, "PBEsol": 1.641}, "force_constant_eV_per_Å2": 26.3}], "strongest_left_out_for_their_coupling": ["torsion of OH on Si"]}, "after_the_step": {"moving_atoms": "HfSi₆C₃H₁₄O₉", "modes_given": "48 of 99", "bands": [{"assignment": "O–H stretch of OH on Si", "at": "O107", "modes": 1, "harmonic_per_cm": {"r²SCAN+rVV10": 3807, "rev-vdW-DF2": 3670, "PBEsol": 3705}, "with_anharmonicity_per_cm": 3621, "harmonic_with_D_per_cm": 2772, "bond_Å": {"r²SCAN+rVV10": 0.962, "rev-vdW-DF2": 0.974, "PBEsol": 0.973}, "force_constant_eV_per_Å2": 49.6}, {"assignment": "O–H stretch of weakly hydrogen-bonded OH on Si", "at": "O99", "modes": 1, "harmonic_per_cm": {"r²SCAN+rVV10": 3741, "rev-vdW-DF2": 3605, "PBEsol": 3574}, "with_anharmonicity_per_cm": 3548, "harmonic_with_D_per_cm": 2725, "bond_Å": {"r²SCAN+rVV10": 0.966, "rev-vdW-DF2": 0.977, "PBEsol": 0.98}, "force_constant_eV_per_Å2": 48.1, "hydrogen_bond": "2.45 Å from H to O"}, {"assignment": "O–H stretch of OH on Hf and Si", "at": "O105", "modes": 1, "harmonic_per_cm": {"r²SCAN+rVV10": 3680, "rev-vdW-DF2": 3560, "PBEsol": 3464}, "with_anharmonicity_per_cm": 3487, "harmonic_with_D_per_cm": 2679, "bond_Å": {"r²SCAN+rVV10": 0.97, "rev-vdW-DF2": 0.98, "PBEsol": 0.986}, "force_constant_eV_per_Å2": 45.9}, {"assignment": "O–H stretch of hydrogen-bonded OH on Si", "at": "O97", "modes": 1, "harmonic_per_cm": {"r²SCAN+rVV10": 3368, "rev-vdW-DF2": 3245, "PBEsol": 3209}, "with_anharmonicity_per_cm": 3102, "harmonic_with_D_per_cm": 2461, "bond_Å": {"r²SCAN+rVV10": 0.982, "rev-vdW-DF2": 0.993, "PBEsol": 0.997}, "force_constant_eV_per_Å2": 40.2, "hydrogen_bond": "1.80 Å from H to O"}, {"assignment": "O–H stretch of hydrogen-bonded OH on Si", "at": "O106", "modes": 1, "harmonic_per_cm": {"r²SCAN+rVV10": 3293, "rev-vdW-DF2": 3152, "PBEsol": 3019}, "with_anharmonicity_per_cm": 3018, "harmonic_with_D_per_cm": 2405, "bond_Å": {"r²SCAN+rVV10": 0.986, "rev-vdW-DF2": 0.999, "PBEsol": 1.008}, "force_constant_eV_per_Å2": 38.3, "hydrogen_bond": "1.77 Å from H to O"}, {"assignment": "antisymmetric C–H stretch of CH₃ on O", "at": "C114 C124 C129", "modes": 6, "harmonic_per_cm": {"r²SCAN+rVV10": 3058, "rev-vdW-DF2": 2975, "PBEsol": 2989}, "range_per_cm": [3049, 3068], "with_anharmonicity_per_cm": 2925, "harmonic_with_D_per_cm": 2269, "normal_intensity_km_per_mol": {"r²SCAN+rVV10": 38, "rev-vdW-DF2": 38, "PBEsol": 14}, "in_plane_intensity_km_per_mol": {"PBEsol": 110}, "bond_Å": {"r²SCAN+rVV10": 1.095, "rev-vdW-DF2": 1.104, "PBEsol": 1.106}, "force_constant_eV_per_Å2": 29.1}, {"assignment": "symmetric C–H stretch of CH₃ on O", "at": "C114 C124 C129", "modes": 3, "harmonic_per_cm": {"r²SCAN+rVV10": 2983, "rev-vdW-DF2": 2908, "PBEsol": 2913}, "range_per_cm": [2981, 2986], "with_anharmonicity_per_cm": 2850, "harmonic_with_D_per_cm": 2135, "normal_intensity_km_per_mol": {"r²SCAN+rVV10": 98, "rev-vdW-DF2": 88, "PBEsol": 120}, "in_plane_intensity_km_per_mol": {"PBEsol": 130}, "bond_Å": {"r²SCAN+rVV10": 1.095, "rev-vdW-DF2": 1.104, "PBEsol": 1.106}, "force_constant_eV_per_Å2": 29.1}, {"assignment": "antisymmetric deformation of CH₃ on O", "at": "C114 C124 C129", "modes": 6, "harmonic_per_cm": {"r²SCAN+rVV10": 1487, "rev-vdW-DF2": 1441, "PBEsol": 1423}, "range_per_cm": [1483, 1491], "harmonic_with_D_per_cm": 1072, "normal_intensity_km_per_mol": {"r²SCAN+rVV10": 8.7, "rev-vdW-DF2": 8.6, "PBEsol": 5.7}, "in_plane_intensity_km_per_mol": {"PBEsol": 32}}, {"assignment": "umbrella of CH₃ on O", "at": "C114 C124 C129", "modes": 3, "harmonic_per_cm": {"r²SCAN+rVV10": 1472, "rev-vdW-DF2": 1428, "PBEsol": 1408}, "harmonic_with_D_per_cm": 1101, "normal_intensity_km_per_mol": {"r²SCAN+rVV10": 1.3, "rev-vdW-DF2": 1.3, "PBEsol": 0.6}, "in_plane_intensity_km_per_mol": {"PBEsol": 4.4}}, {"assignment": "O–C stretch of CH₃ on O", "at": "C124", "share_percent": 77, "mixed_with": "Hf–O stretch of O on C and Hf (20%)", "modes": 1, "harmonic_per_cm": {"r²SCAN+rVV10": 1213, "rev-vdW-DF2": 1181, "PBEsol": 1214}, "harmonic_with_D_per_cm": 1210, "normal_intensity_km_per_mol": {"r²SCAN+rVV10": 170, "rev-vdW-DF2": 160, "PBEsol": 190}, "in_plane_intensity_km_per_mol": {"PBEsol": 150}, "bond_Å": {"r²SCAN+rVV10": 1.397, "rev-vdW-DF2": 1.403, "PBEsol": 1.394}, "force_constant_eV_per_Å2": 23.3}, {"assignment": "rock of CH₃ on O", "at": "C114 C124 C129", "modes": 6, "harmonic_per_cm": {"r²SCAN+rVV10": 1184, "rev-vdW-DF2": 1145, "PBEsol": 1138}, "range_per_cm": [1174, 1189], "harmonic_with_D_per_cm": 916}, {"assignment": "O–C stretch of CH₃ on O", "at": "C114", "share_percent": 73, "modes": 1, "harmonic_per_cm": {"r²SCAN+rVV10": 1111, "rev-vdW-DF2": 1082, "PBEsol": 1105}, "bond_Å": {"r²SCAN+rVV10": 1.414, "rev-vdW-DF2": 1.422, "PBEsol": 1.413}, "force_constant_eV_per_Å2": 21.4}, {"assignment": "bend of OH on Si", "at": "O106", "share_percent": 79, "modes": 1, "harmonic_per_cm": {"r²SCAN+rVV10": 1077, "rev-vdW-DF2": 1064, "PBEsol": 1086}, "harmonic_with_D_per_cm": 801, "normal_intensity_km_per_mol": {"r²SCAN+rVV10": 0.3, "rev-vdW-DF2": 1.0, "PBEsol": 3.8}}, {"assignment": "O–C stretch of CH₃ on O", "at": "C129", "modes": 1, "harmonic_per_cm": {"r²SCAN+rVV10": 1062, "rev-vdW-DF2": 1032, "PBEsol": 1066}, "harmonic_with_D_per_cm": 1046, "bond_Å": {"r²SCAN+rVV10": 1.424, "rev-vdW-DF2": 1.431, "PBEsol": 1.422}, "force_constant_eV_per_Å2": 20.5}, {"assignment": "Si–O stretch of O on Hf and Si", "at": "O98", "share_percent": 46, "mixed_with": "O–C stretch of CH₃ on O (20%)", "modes": 1, "harmonic_per_cm": {"r²SCAN+rVV10": 1044, "rev-vdW-DF2": 1012, "PBEsol": 1027}, "harmonic_with_D_per_cm": 1033, "bond_Å": {"r²SCAN+rVV10": 1.603, "rev-vdW-DF2": 1.615, "PBEsol": 1.614}, "force_constant_eV_per_Å2": 27.4}, {"assignment": "Si–O stretch of OH on Si", "at": "O97 O99 O106 O107", "share_percent": 57, "mixed_with": "motion of the slab's own bonds (18%); bend of OH on Hf and Si (11%)", "modes": 5, "harmonic_per_cm": {"r²SCAN+rVV10": 975, "rev-vdW-DF2": 947, "PBEsol": 954}, "range_per_cm": [958, 1004], "harmonic_with_D_per_cm": 932, "bond_Å": {"r²SCAN+rVV10": 1.617, "rev-vdW-DF2": 1.63, "PBEsol": 1.625}, "force_constant_eV_per_Å2": 28.2}, {"assignment": "bend of OH on Si", "at": "O97 O99 O107", "share_percent": 55, "mixed_with": "Si–O stretch of OH on Si (27%)", "modes": 3, "harmonic_per_cm": {"r²SCAN+rVV10": 900, "rev-vdW-DF2": 881, "PBEsol": 881}, "range_per_cm": [873, 912], "by_field_per_cm": {"normal": 909, "in_plane": 894}}, {"assignment": "Si–O stretch of OH on Hf and Si", "at": "O105", "modes": 1, "harmonic_per_cm": {"r²SCAN+rVV10": 853, "rev-vdW-DF2": 822, "PBEsol": 836}, "harmonic_with_D_per_cm": 857, "bond_Å": {"r²SCAN+rVV10": 1.665, "rev-vdW-DF2": 1.678, "PBEsol": 1.672}, "force_constant_eV_per_Å2": 20.2}, {"assignment": "torsion of OH on Si", "at": "O97 O106", "modes": 2, "harmonic_per_cm": {"r²SCAN+rVV10": 787, "rev-vdW-DF2": 779, "PBEsol": 818}, "range_per_cm": [778, 794], "harmonic_with_D_per_cm": 563}, {"assignment": "Hf–O stretch of O on C and Hf", "at": "O125 O130", "share_percent": 76, "coupling_percent": 7, "modes": 2, "harmonic_per_cm": {"r²SCAN+rVV10": 489, "rev-vdW-DF2": 471, "PBEsol": 474}, "range_per_cm": [485, 507], "by_field_per_cm": {"normal": 502, "in_plane": 485}, "harmonic_with_D_per_cm": 469, "bond_Å": {"r²SCAN+rVV10": 1.961, "rev-vdW-DF2": 1.97, "PBEsol": 1.968}, "force_constant_eV_per_Å2": 19.6}, {"assignment": "antisymmetric Hf–O stretch of O on C and Hf", "at": "O115", "coupling_percent": 8, "modes": 1, "harmonic_per_cm": {"r²SCAN+rVV10": 467, "rev-vdW-DF2": 453, "PBEsol": 459}, "harmonic_with_D_per_cm": 447, "bond_Å": {"r²SCAN+rVV10": 1.983, "rev-vdW-DF2": 1.994, "PBEsol": 1.989}, "force_constant_eV_per_Å2": 16.4}], "strongest_left_out_for_their_coupling": ["bend of OH on Hf and Si", "torsion of OH on Si", "skeletal bend at Hf on five O", "Hf–O stretch of OH on Hf and Si", "Hf–O stretch of O on Hf and Si"]}, "difference_spectrum": {"about": "r²SCAN+rVV10's harmonic spectrum of the moving groups alone, after the step less before, for a field along the normal, with Gaussian lines 20 cm⁻¹ wide at half height. These are its largest peaks above 1140 cm⁻¹ that come from the bands given, each as the km/mol of one line of the same height. A band that only shifts makes a loss beside a gain, though one of the two can be too low or too weak to be listed. Gases aren't included. Nor are any groups that were held, whose intensities can change by as much or more, as an adsorbate screens or turns them.", "peaks": [{"per_cm": 3807, "mostly": "O–H stretch of OH on Si"}, {"per_cm": 3773, "mostly": "O–H stretch of weakly hydrogen-bonded OH on Si"}, {"per_cm": 3741, "mostly": "O–H stretch of weakly hydrogen-bonded OH on Si"}, {"per_cm": 3697, "mostly": "O–H stretch of weakly hydrogen-bonded OH on Si"}, {"per_cm": 3676, "mostly": "O–H stretch of OH on Hf and Si"}, {"per_cm": 3368, "mostly": "O–H stretch of hydrogen-bonded OH on Si"}, {"per_cm": 3293, "mostly": "O–H stretch of hydrogen-bonded OH on Si"}, {"per_cm": 3060, "gain": 36, "mostly": "antisymmetric C–H stretch of CH₃ on O"}, {"per_cm": 2983, "gain": 93, "mostly": "symmetric C–H stretch of CH₃ on O"}, {"per_cm": 1487, "mostly": "antisymmetric deformation of CH₃ on O"}, {"per_cm": 1213, "mostly": "O–C stretch of CH₃ on O"}], "held_groups": "By PBEsol's forces in fields of ±0.1 V/Å, and with each bond as a local mode, the held bonds' stretches' summed normal intensity goes from 12 to 19 km/mol for 2 O–H."}, "run_times": ["r²SCAN+rVV10 relaxation in VASP, after a rough warm-up in PBEsol, 2 runs (112 to 127 atoms): 509 to 930 s each on 32 vCPUs (AMD EPYC, Intel Xeon).", "r²SCAN+rVV10 force constants and dipole derivatives by finite differences in VASP, after a rough warm-up in PBEsol, 18 runs (112 to 127 atoms): 1,091 to 7,411 s each on 32 vCPUs (AMD EPYC, Intel Xeon).", "rev-vdW-DF2 relaxation in VASP, after a rough warm-up in PBEsol, 2 runs (112 to 127 atoms): 1,349 to 3,925 s each on 16 vCPUs (AMD EPYC).", "rev-vdW-DF2 force constants and dipole derivatives by finite differences in VASP, after a rough warm-up in PBEsol, 13 runs (112 to 127 atoms): 891 to 10,693 s each on 16 vCPUs (AMD EPYC, Intel Xeon).", "PBEsol relaxation in VASP, after a rough warm-up in PBEsol, 2 runs (112 to 127 atoms): 649 to 2,540 s each on 16 vCPUs (AMD EPYC).", "PBEsol force constants and dipole derivatives by finite differences in VASP, after a rough warm-up in PBEsol, 13 runs (112 to 127 atoms): 567 to 4,395 s each on 16 vCPUs (AMD EPYC).", "PBEsol Born charges by perturbation theory in VASP, after a rough warm-up in PBEsol, 2 runs (112 to 127 atoms): 2,656 to 14,561 s each on 16 vCPUs (AMD EPYC, Intel Xeon).", "PBEsol forces in two fields along the normal in VASP, after a rough warm-up in PBEsol, 2 runs (112 to 127 atoms): 276 to 494 s each on 16 vCPUs (AMD EPYC)."]}